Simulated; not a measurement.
{"material": "amorphous SiO₂/largely crystalline HfO₂ with an oxide layer of 50% Be and 50% Cs", "family": "dipole layers between amorphous silica and largely crystalline hafnia", "design": {"dopant": "Cs", "codopant": "Be", "share": 50}, "added_cations_1e14_per_cm2": {"Be": 3.63, "Cs": 3.63}, "method": "Learned potentials made this structure. NEP89 quenched the two films, and PET-MAD relaxed them, and then, with every mass set to 25 u, melted the middle of the stack at 5000 K, held it at 3200 K for 4.5 ps, cooled it to 1400 K in 9 ps and then to 100 K, and relaxed it. r²SCAN at 500 eV (PAW, Γ point, dipole correction) then relaxed it for up to 12 steps, towards 0.12 eV/Å. Atoms tagged 0 stayed where the potentials put them, and those tagged 2 moved as one body. The undoped stacks' and crystalline oxides' values were calculated beforehand in the DFT code, with the same PAW files. A threshold shift is the vacuum step of a blank, which is the same stack with a layer of HfO₂, less this stack's.", "check_against_measurements": "This method missed its check: for six elements, differences between mean shifts were 0.32 V off, where 0.25 was allowed and predicting no change gives 0.44. That supports a large change's direction, and not its size. The other quantities are unchecked. No measured shift was compared for Be. No measured shift was compared for Cs.", "limits": "There is no silicon channel, gate metal or fixed charge, and the layer was put at the interface by hand. The potentials have no explicit long-range electrostatics. PET-MAD's energies favour large dipoles more than r²SCAN's do, so it probably exaggerates differences between layers. The slab's free faces can set its gap. The melt's height is fixed by an assumed volume for each oxide, which the added thickness mostly repeats.", "note": "This is one small glass. Its step scatters from glass to glass by 0.6 to 1.2 V, depending on the layer, so only the mean of many is a prediction. A state's shares are as the DFT code divides it among the atoms, and another division would give other shares.", "zero_of_the_shifts": "The blank only adds HfO₂ to HfO₂, which should shift nothing, yet its vacuum step lies 0.26 ± 0.05 V from that of the stack with no layer, for an unknown cause. So the zero of these shifts is unsure by about that much, and those from the blank were mostly more negative than the measured ones.", "threshold_shift_of_all_cells_V": {"mean": -1.373, "standard_error": 0.101, "cells": 124, "mean_from_the_stack_with_no_layer": -1.105}, "r2SCAN": {"vacuum_step_hafnia_less_silica_eV": -0.588, "slab_gap_eV": 3.934, "highest_filled_state_shares": {"O": 0.91, "Si": 0.0, "Hf": 0.07, "Be": 0.0, "Cs": 0.02}, "lowest_empty_state_shares": {"O": 0.39, "Si": 0.0, "Hf": 0.61, "Be": 0.0, "Cs": 0.0}, "threshold_shift_V": -0.961, "largest_force_left_eV_per_angstrom": 0.042, "dopants": {"Be": {"effective_coordination_number": 2.92, "oxygen_bond_angstrom": 1.558, "share_of_its_oxygens_on_Si": 0.25, "share_of_its_oxygens_on_Hf": 0.83}, "Cs": {"effective_coordination_number": 6.71, "oxygen_bond_angstrom": 3.228, "share_of_its_oxygens_on_Si": 0.52, "share_of_its_oxygens_on_Hf": 0.57}}, "Si_O_Si_bridges": 45, "oxygens_on_one_Si": 6, "O_O_bonds": 0}, "structure_from_the_learned_potentials": {"cell_angstrom": [10.5, 10.5, 29.0], "elements": "O O Si O O O O O O O Si O O O Si Si O O Si Si O O Si Si O O Si O Si Si O Si Si Si Si Si O Si Si O Si O Si O O O O O Si O O O O O O Si O O O O O O O Si O O Si O O O O O Hf O O Hf O O O O O Hf Hf Hf O Hf O O O O Hf O O O Hf O O Hf Hf O O O O O O O Hf O O O Hf Hf Hf O O O O O O O O Hf O O O Hf Hf Hf O Hf O Hf O O Hf O O O O Hf Hf Hf O O O Be Be O Cs O Cs O O Cs Cs O Be Be", "tags": "01011101001011010000100101111100011100000000010100001111011111011111100021121221221111222221221111221121121221112112212122112112122221121122122111111111111111", "positions_angstrom": [[8.918, 8.432, 8.31], [3.375, 0.062, 12.358], [9.775, 1.052, 7.076], [7.871, 10.22, 10.021], [9.715, 8.496, 10.832], [5.57, 0.721, 11.012], [4.837, 8.443, 7.908], [9.718, 6.43, 13.173], [6.283, 1.078, 8.524], [0.777, 1.049, 6.489], [6.542, 7.821, 11.909], [5.702, 6.305, 5.479], [0.8, 10.493, 10.732], [4.813, 6.604, 9.876], [7.134, 6.383, 6.352], [10.363, 9.629, 11.79], [3.78, 4.45, 5.224], [2.109, 9.531, 5.364], [1.842, 8.138, 6.205], [5.511, 2.351, 7.878], [7.565, 8.084, 13.112], [2.535, 3.349, 7.178], [4.111, 5.93, 5.875], [7.852, 3.918, 10.305], [6.579, 3.515, 7.655], [9.376, 8.493, 14.864], [0.499, 1.316, 9.87], [3.798, 5.074, 11.65], [8.64, 7.299, 14.088], [8.455, 8.718, 9.834], [4.159, 5.885, 7.499], [8.142, 3.76, 7.377], [2.794, 3.078, 8.747], [0.727, 2.574, 12.472], [2.325, 4.555, 11.216], [10.046, 5.125, 12.308], [8.94, 2.442, 6.777], [2.239, 0.499, 6.062], [9.228, 8.556, 6.719], [8.087, 7.658, 5.95], [5.133, 6.892, 8.342], [8.111, 5.044, 6.352], [3.501, 2.99, 5.914], [4.367, 2.756, 8.947], [4.866, 2.257, 6.404], [10.488, 2.363, 11.015], [2.849, 6.98, 5.556], [6.321, 4.504, 10.45], [3.508, 9.333, 8.237], [3.264, 0.193, 7.343], [6.653, 6.576, 7.894], [2.259, 8.384, 7.774], [7.283, 7.769, 10.447], [1.003, 5.45, 11.581], [9.279, 10.47, 12.639], [4.409, 10.078, 11.246], [0.204, 7.961, 6.262], [2.348, 4.354, 9.62], [7.605, 2.316, 10.544], [5.932, 6.354, 12.228], [5.287, 8.843, 11.872], [10.371, 3.767, 13.207], [8.663, 4.085, 8.888], [6.853, 0.958, 10.048], [3.673, 9.711, 9.816], [8.785, 4.71, 11.372], [5.224, 5.549, 11.033], [1.881, 1.841, 9.238], [2.188, 3.202, 12.098], [9.102, 10.183, 6.467], [2.8, 1.732, 5.131], [9.939, 0.973, 8.696], [10.372, 7.983, 23.442], [5.218, 10.44, 20.207], [8.58, 4.943, 19.938], [6.872, 2.735, 23.444], [1.113, 10.087, 15.69], [1.625, 4.028, 23.816], [3.372, 1.26, 22.055], [6.357, 4.858, 17.874], [10.37, 9.234, 21.858], [3.372, 2.734, 23.442], [5.357, 1.144, 18.283], [10.46, 9.038, 19.77], [9.892, 7.211, 19.248], [6.33, 5.445, 15.907], [8.622, 1.589, 23.869], [3.372, 6.511, 22.057], [6.873, 6.51, 22.056], [8.621, 9.278, 23.816], [8.622, 5.398, 22.344], [8.636, 10.104, 20.12], [10.373, 6.512, 22.053], [1.621, 1.587, 23.867], [10.031, 10.348, 14.591], [6.856, 10.149, 18.065], [1.037, 1.287, 13.391], [0.053, 3.821, 19.52], [3.372, 7.984, 23.444], [5.122, 1.588, 23.868], [0.462, 4.878, 17.975], [1.619, 5.157, 20.275], [10.372, 1.261, 22.056], [3.324, 0.4, 18.498], [5.172, 4.463, 14.856], [5.123, 6.838, 23.868], [5.037, 6.611, 18.492], [6.871, 9.233, 21.86], [10.371, 3.985, 21.862], [7.218, 2.176, 18.625], [6.798, 9.061, 19.77], [8.716, 0.777, 17.914], [6.874, 7.983, 23.443], [1.564, 0.014, 20.218], [1.928, 2.64, 19.401], [5.118, 4.029, 23.817], [8.619, 4.03, 23.818], [4.881, 2.783, 19.441], [6.872, 1.261, 22.057], [3.336, 5.334, 18.228], [8.624, 6.837, 23.869], [5.122, 0.148, 22.344], [7.231, 7.224, 19.009], [10.237, 9.832, 17.934], [3.372, 3.984, 21.859], [3.343, 4.046, 19.764], [6.711, 3.874, 19.558], [1.621, 0.148, 22.341], [8.933, 0.885, 15.93], [5.122, 5.398, 22.344], [5.121, 9.278, 23.817], [8.621, 0.149, 22.344], [6.872, 3.983, 21.861], [5.345, 6.984, 16.532], [3.389, 9.174, 19.689], [1.62, 9.278, 23.815], [1.704, 7.989, 19.949], [5.146, 5.214, 20.21], [3.372, 9.232, 21.859], [10.372, 2.734, 23.444], [1.547, 6.58, 18.431], [1.621, 5.398, 22.344], [1.621, 6.838, 23.869], [5.046, 1.458, 16.475], [1.0, 9.251, 12.898], [0.657, 9.117, 16.786], [2.193, 1.116, 19.311], [7.926, 6.2, 15.001], [6.518, 2.003, 13.993], [1.049, 7.661, 16.921], [2.582, 6.223, 14.564], [5.054, 7.978, 20.005], [9.84, 2.178, 18.734], [2.324, 2.54, 16.1], [4.114, 9.442, 15.481], [3.43, 7.881, 18.147], [1.922, 0.021, 12.767], [8.562, 6.458, 19.26]]}, "structure_after_r2SCAN": {"cell_angstrom": [10.5, 10.5, 29.0], "elements": "O O Si O O O O O O O Si O O O Si Si O O Si Si O O Si Si O O Si O Si Si O Si Si Si Si Si O Si Si O Si O Si O O O O O Si O O O O O O Si O O O O O O O Si O O Si O O O O O Hf O O Hf O O O O O Hf Hf Hf O Hf O O O O Hf O O O Hf O O Hf Hf O O O O O O O Hf O O O Hf Hf Hf O O O O O O O O Hf O O O Hf Hf Hf O Hf O Hf O O Hf O O O O Hf Hf Hf O O O Be Be O Cs O Cs O O Cs Cs O Be Be", "tags": "01011101001011010000100101111100011100000000010100001111011111011111100021121221221111222221221111221121121221112112212122112112122221121122122111111111111111", "positions_angstrom": [[8.918, 8.432, 8.31], [3.457, 0.012, 12.374], [9.775, 1.052, 7.076], [7.885, 10.18, 10.023], [9.761, 8.425, 10.797], [5.602, 0.7, 10.996], [4.837, 8.443, 7.908], [9.822, 6.397, 13.09], [6.283, 1.078, 8.524], [0.777, 1.049, 6.489], [6.602, 7.773, 11.915], [5.702, 6.305, 5.479], [0.845, 10.398, 10.624], [4.844, 6.572, 9.875], [7.134, 6.383, 6.352], [10.465, 9.547, 11.73], [3.78, 4.45, 5.224], [2.109, 9.531, 5.364], [1.842, 8.138, 6.205], [5.511, 2.351, 7.878], [7.634, 8.01, 13.117], [2.535, 3.349, 7.178], [4.111, 5.93, 5.875], [7.896, 3.879, 10.319], [6.579, 3.515, 7.655], [9.463, 8.345, 14.873], [0.529, 1.264, 9.856], [3.86, 4.998, 11.63], [8.734, 7.186, 14.043], [8.482, 8.68, 9.843], [4.159, 5.885, 7.499], [8.142, 3.76, 7.377], [2.794, 3.078, 8.747], [0.808, 2.485, 12.473], [2.384, 4.491, 11.211], [10.13, 5.043, 12.309], [8.94, 2.442, 6.777], [2.239, 0.499, 6.062], [9.228, 8.556, 6.719], [8.087, 7.658, 5.95], [5.133, 6.892, 8.342], [8.111, 5.044, 6.352], [3.501, 2.99, 5.914], [4.367, 2.756, 8.947], [4.866, 2.257, 6.404], [10.531, 2.268, 11.04], [2.849, 6.98, 5.556], [6.376, 4.478, 10.451], [3.508, 9.333, 8.237], [3.264, 0.193, 7.343], [6.653, 6.576, 7.894], [2.259, 8.384, 7.774], [7.327, 7.71, 10.448], [1.074, 5.377, 11.582], [9.399, 10.36, 12.628], [4.465, 10.042, 11.238], [0.204, 7.961, 6.262], [2.363, 4.354, 9.609], [7.653, 2.275, 10.528], [5.95, 6.324, 12.231], [5.366, 8.818, 11.857], [10.467, 3.689, 13.211], [8.663, 4.085, 8.888], [6.882, 0.93, 10.033], [3.699, 9.694, 9.817], [8.853, 4.617, 11.394], [5.271, 5.512, 11.026], [1.89, 1.831, 9.217], [2.258, 3.112, 12.055], [9.102, 10.183, 6.467], [2.8, 1.732, 5.131], [9.939, 0.973, 8.696], [10.746, 7.678, 23.345], [5.586, 10.148, 20.111], [8.951, 4.671, 19.83], [7.246, 2.43, 23.347], [1.366, 9.84, 15.539], [1.999, 3.724, 23.719], [3.746, 0.955, 21.958], [6.707, 4.553, 17.78], [10.744, 8.93, 21.761], [3.746, 2.429, 23.345], [5.719, 0.857, 18.208], [10.826, 8.767, 19.672], [10.252, 6.942, 19.142], [6.578, 5.102, 15.81], [8.996, 1.285, 23.772], [3.746, 6.206, 21.96], [7.247, 6.205, 21.959], [8.994, 8.974, 23.719], [8.996, 5.093, 22.247], [9.001, 9.825, 20.021], [10.747, 6.208, 21.956], [1.995, 1.283, 23.77], [10.215, 10.156, 14.558], [7.209, 9.86, 17.982], [1.139, 1.197, 13.384], [0.417, 3.566, 19.42], [3.746, 7.679, 23.347], [5.496, 1.283, 23.771], [0.827, 4.609, 17.866], [1.987, 4.882, 20.173], [10.745, 0.956, 21.959], [3.686, 0.118, 18.41], [5.358, 4.167, 14.776], [5.497, 6.533, 23.771], [5.398, 6.317, 18.41], [7.245, 8.929, 21.763], [10.745, 3.68, 21.765], [7.57, 1.889, 18.57], [7.163, 8.766, 19.676], [9.058, 0.518, 17.884], [7.247, 7.678, 23.346], [1.926, -0.262, 20.118], [2.293, 2.359, 19.289], [5.492, 3.724, 23.72], [8.992, 3.725, 23.721], [5.243, 2.505, 19.343], [7.246, 0.956, 21.96], [3.693, 5.047, 18.136], [8.998, 6.533, 23.772], [5.496, -0.157, 22.246], [7.592, 6.929, 18.91], [10.602, 9.59, 17.844], [3.746, 3.679, 21.762], [3.704, 3.755, 19.671], [7.074, 3.592, 19.473], [1.995, -0.156, 22.244], [9.198, 0.706, 15.911], [5.496, 5.094, 22.247], [5.495, 8.973, 23.72], [8.994, -0.156, 22.246], [7.246, 3.678, 21.764], [5.625, 6.648, 16.43], [3.751, 8.89, 19.601], [1.994, 8.974, 23.718], [2.064, 7.711, 19.86], [5.508, 4.927, 20.114], [3.746, 8.928, 21.762], [10.746, 2.429, 23.347], [1.906, 6.32, 18.337], [1.995, 5.094, 22.247], [1.995, 6.533, 23.772], [5.392, 1.178, 16.4], [1.115, 9.157, 12.811], [0.98, 8.879, 16.681], [2.547, 0.836, 19.204], [8.066, 5.993, 14.859], [6.697, 1.699, 13.889], [1.413, 7.434, 16.839], [2.856, 5.896, 14.58], [5.419, 7.694, 19.911], [10.187, 1.926, 18.672], [2.719, 2.293, 16.021], [4.395, 9.141, 15.442], [3.795, 7.603, 18.068], [2.034, -0.076, 12.839], [8.929, 6.172, 19.145]]}, "run_times": ["melt and quench of 2 cells with the learned potential PET-MAD, 64 runs (158 atoms): 2,095 to 4,221 s each on 4 vCPUs (AMD EPYC, Intel Xeon).", "r²SCAN relaxation, 125 runs (158 atoms): 93 to 1,151 s each on 16 vCPUs (AMD EPYC, Intel Xeon).", "HSE06 single point, 4 runs (158 atoms): 336 to 896 s each on 16 vCPUs (AMD EPYC, Intel Xeon)."]}